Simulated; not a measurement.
{"film": "amorphous Sc₂O₃", "guest": "Os", "charge": "+2", "method": "Plane-wave PAW DFT in our DFT code, at Γ, in fixed periodic cells with one added atom of the guest. Many starts were proposed by a learned potential, and r²SCAN found every structure here, with a cutoff of 330 eV, coarse grids and a held total spin. Energies are single points at those structures, with a free spin and the program's search for lower electronic states, in r²SCAN, r²SCAN+rVV10 and PBEsol at 570 eV, and in HSE06 and DD-PBE0 at 510 eV. (The cutoffs are smooth, and the program's warnings quote their upper ends, 10% higher.) Another method may prefer another site, spin or path than r²SCAN's. DD-PBE0 is PBE0 with 1/ε∞ of exact exchange, here 0.23. A full shell with a wide gap was tested for a magnetic state only in r²SCAN. There is no spin–orbit coupling, and no thermal or zero-point term. A cell's highest filled and lowest empty Kohn–Sham levels are given where they lie at the guest, shifted for its images, which can put them outside the gap.", "cells": "The film is modelled by 6 periodic cells, with no surface, which were chosen from 11 for a low energy and a wide gap. First the learned potential PET-MAD-S 1.6 quenched them from the melt at a median rate of about 300 K/ps, with springs to keep hot anions from pairing. r²SCAN, in an earlier build of our DFT code, then aged each by keeping whichever of over 100 local disturbances lowered it, and r²SCAN+rVV10 relaxed it to zero stress. This record uses 2 of them.", "check_against_measurements": "This film and charge haven't been checked. In the method's main check, which it missed, singly charged ions' barriers in SiO₂ and As₂Se₃ were about a quarter too low. Six looser comparisons were from 56% too low to 31% too high, and four disputed or doubtful measurements were missed by factors of 2 to 9.", "known_errors": "Cells' barriers scatter by a median 21% of their mean. A missed chain leaves a barrier too high, and a missed site too low. Searched twice as hard from another seed, 11 barriers under 2.8 eV moved by a mean of 7% (37% at worst). Higher ones are usually too high: 11 moved by a mean of 12% (39% at worst), mostly downwards. The RPA, at r²SCAN's structures, differed from 113 full shells' barriers by a mean of 4%, and VASP's r²SCAN from 14 barriers by 1%. In cells four times as large, 9 barriers at charge +1 moved by a mean of 1.4%, and 3 other saddles weren't found again. Real films have rarer and deeper traps, and other defects, than a few small cells do.", "film_alone": {"atoms_in_a_cell": {"O": 63, "Sc": 42}, "density_g_per_cm3": 3.88, "r²SCAN_permittivity_at_Γ_as_a_median_of_three_cells": {"static": 20.17, "optical": 4.29}, "gap_at_Γ_eV": {"r²SCAN": 4.35, "r²SCAN+rVV10": 4.34, "PBEsol": 3.83, "HSE06": 5.58, "DD-PBE0": 6.14}}, "definitions": "A cell's barrier is the highest top on the lowest chain of hops found that takes the guest from its lowest site to a site at least 10 Å away, and counts from the lowest site. The search, in r²SCAN, pulled the guest from the low sites in many directions, ran elastic bands between some of them, converged the saddles that mattered, and relaxed to both sides of each. The other methods were run only at the first site and r²SCAN's one or two highest tops, so they can miss their own highest. It's that atom's own barrier, with no field and no other defect. The charge is the whole cell's, and the barrier has no correction for its images. The film's strain energy is that of its atoms as they stand, with the guest taken away, over the untouched film. Its lasting change compares the last site with the first, each emptied and relaxed. Two of the film's atoms count as bonded up to 0.33 Å over their covalent radii's sum, unless both are Si, Ge, B or P and they share two or more N, O or C neighbours. A bond is listed as broken or made only if their distance also changes by over 0.5 Å, and a metal's contacts with metals, Si or Ge aren't listed.", "this_charge's_mean_energy_over_the_stablest_at_mid-gap_eV": {"r²SCAN": 0.08, "HSE06": 0.08}, "mean_barrier_eV": {"r²SCAN": 3.39, "r²SCAN+rVV10": 3.4, "PBEsol": 3.31, "HSE06": 3.51, "DD-PBE0": 3.5}, "methods_spread_percent_of_r²SCAN's": 6, "methods_agree_on_the_cells'_order": true, "rates": {"about": "log₁₀ of the rate a second of such a move, from each method's mean barrier, with an assumed prefactor of 10¹³ a second, no field, and the film and the charge unchanged. An error of 0.2 eV is 1.5 powers of ten at 400 °C.", "100 °C": {"r²SCAN": -32.8, "r²SCAN+rVV10": -32.9, "PBEsol": -31.7, "HSE06": -34.4, "DD-PBE0": -34.3, "r²SCAN's_slowest_and_fastest_cells": [-35.1, -30.4]}, "400 °C": {"r²SCAN": -12.4, "r²SCAN+rVV10": -12.5, "PBEsol": -11.8, "HSE06": -13.3, "DD-PBE0": -13.2, "r²SCAN's_slowest_and_fastest_cells": [-13.7, -11.1]}}, "by_cell": {"cell 1": {"search": "13 paths that a learned potential proposed, 422 pulls and 26 bands met 256 sites and 58 converged saddles, in 18,267 force calls, of which the last 1,574 gained little or nothing.", "barrier_eV": {"r²SCAN": 3.56, "r²SCAN+rVV10": 3.58, "PBEsol": 3.56, "HSE06": 3.75, "DD-PBE0": 3.74}, "r²SCAN": {"lowest_site": {"film's_bonds_changed": {"broken": {"Sc–O": 13}, "made": {"Sc–O": 13}}, "neighbours_Å": "O 2.10, O 2.11, O 2.11, O 2.11, O 2.12, O 2.14, Sc 2.63, Sc 2.67", "guest's_Bader_charge_e": 1.12, "cell's_moment_μB": 0, "highest_filled_level": {"over_the_film's_valence_edge_eV": 1.69, "share_on_the_guest": 0.6}, "film's_strain_energy_eV": 2.94, "atoms_within_3.6_Å_of_the_guest_xyz": "O 0.89 -1.85 0.40; O -1.61 -0.73 1.14; O 1.56 0.66 -1.25; O -0.90 -1.09 -1.57; O 1.14 0.79 1.61; O -1.21 1.70 -0.49; Sc -1.09 -2.39 0.05; Sc -0.11 2.40 1.17; Sc -0.54 0.01 2.73; Sc 0.77 -0.43 -2.84; Sc 0.62 2.38 -1.84; Sc 2.78 1.45 0.32; Sc -2.28 0.30 -2.21; Sc -3.02 0.96 0.96; Sc 2.39 -1.45 1.84; O 1.30 3.16 -0.08; O -1.52 1.81 2.53; O -0.59 1.16 -3.22"}, "highest_top": {"distance_from_the_lowest_site_Å": 2.7, "film's_bonds_changed_since_then": {"broken": {"Sc–O": 10}, "made": {"Sc–O": 13}}, "neighbours_Å": "O 1.94, O 1.97, O 2.06, O 2.17, Sc 2.62", "guest's_Bader_charge_e": 0.98, "cell's_moment_μB": 0.0, "guest's_Hirshfeld_moment_μB": 0.05, "highest_filled_level": {"over_the_film's_valence_edge_eV": 1.38, "share_on_the_guest": 0.56}, "lowest_empty_level": {"over_the_film's_valence_edge_eV": 2.52, "share_on_the_guest": 0.5}, "film's_strain_energy_eV": 4.24, "atoms_within_3.6_Å_of_the_guest_xyz": "O -0.04 1.52 -1.21; O 1.78 0.62 0.57; O 1.02 -1.78 -0.11; O -1.03 -0.48 1.85; Sc -2.07 1.35 0.86; Sc -0.40 -2.08 -1.69; Sc 0.90 2.59 0.38; Sc 2.95 -0.88 -0.50; O -1.86 -2.54 -0.34; O -0.75 2.64 1.65; O -3.26 -0.22 0.22; O -1.98 -1.01 -2.76; Sc -2.57 -1.91 1.51; O 2.73 0.36 -2.25"}, "hops": [{"top_eV": 2.68, "neighbours_at_the_top_Å": "O 1.96, O 2.00, O 2.10, O 2.10, O 2.19, Sc 2.58, Sc 2.71", "next_site_eV": 1.67, "neighbours_there_Å": "O 1.90, O 1.95, O 2.05, O 2.06", "guest_moves_Å": 1.1, "film's_largest_move_Å": 1.6, "lesser_sites_passed": 3}, {"top_eV": 3.56, "neighbours_at_the_top_Å": "O 1.94, O 1.97, O 2.06, O 2.17, Sc 2.62", "next_site_eV": 1.37, "neighbours_there_Å": "O 2.00, O 2.01, O 2.07, O 2.08, O 2.31, Sc 2.67", "guest_moves_Å": 2.4, "film's_largest_move_Å": 2.2, "lesser_sites_passed": 6}, {"top_eV": 3.17, "top_is": "the highest point of a pull or a band, as no saddle converged", "neighbours_at_the_top_Å": "O 2.03, O 2.07, O 2.12, O 2.17, O 2.28, O 2.40", "next_site_eV": 2.1, "neighbours_there_Å": "O 2.03, O 2.06, O 2.07, O 2.07, O 2.08", "guest_moves_Å": 1.3, "film's_largest_move_Å": 0.9}, {"top_eV": 3.17, "neighbours_at_the_top_Å": "O 1.96, O 2.07, O 2.12, O 2.12, O 2.22, Sc 2.81", "next_site_eV": 0.57, "neighbours_there_Å": "O 1.98, O 2.06, O 2.06, O 2.09, O 2.12", "guest_moves_Å": 4.0, "film's_largest_move_Å": 1.3, "lesser_sites_passed": 7}, {"top_eV": 2.03, "neighbours_at_the_top_Å": "O 1.97, O 1.98, O 2.05, O 2.11", "next_site_eV": 0.9, "neighbours_there_Å": "O 2.08, O 2.09, O 2.10, O 2.15, O 2.26, O 2.32, Sc 2.65, Sc 2.74", "guest_moves_Å": 2.2, "film's_largest_move_Å": 0.7, "lesser_sites_passed": 1}, {"top_eV": 2.76, "neighbours_at_the_top_Å": "O 2.03, O 2.06, O 2.07, O 2.09, Sc 2.65", "next_site_eV": 1.7, "neighbours_there_Å": "O 1.95, O 2.11, O 2.15, O 2.19, O 2.19, O 2.24, Sc 2.66", "guest_moves_Å": 1.4, "film's_largest_move_Å": 0.8, "lesser_sites_passed": 1}], "film's_bonds_changed_at_the_end": {"broken": {"Sc–O": 14}, "made": {"Sc–O": 14}}, "lasting_change_in_the_film_eV": -0.52}}, "cell 2": {"search": "10 paths that a learned potential proposed, 214 pulls and 11 bands met 150 sites and 37 converged saddles, in 10,058 force calls, of which the last 4,906 gained little or nothing.", "barrier_eV": {"r²SCAN": 3.21, "r²SCAN+rVV10": 3.23, "PBEsol": 3.06, "HSE06": 3.28, "DD-PBE0": 3.26}, "r²SCAN": {"lowest_site": {"film's_bonds_changed": {"broken": {"Sc–O": 4}, "made": {"Sc–O": 6}}, "neighbours_Å": "O 1.89, O 1.92, O 2.02, O 2.10", "guest's_Bader_charge_e": 1.02, "cell's_moment_μB": 2.0, "guest's_Hirshfeld_moment_μB": 1.46, "highest_filled_level": {"over_the_film's_valence_edge_eV": 1.73, "share_on_the_guest": 0.48}, "lowest_empty_level": {"over_the_film's_valence_edge_eV": 2.66, "share_on_the_guest": 0.6}, "film's_strain_energy_eV": 3.89, "atoms_within_3.6_Å_of_the_guest_xyz": "O 1.51 1.00 -0.53; O -1.16 0.75 -1.33; O 1.41 -1.25 0.74; O -1.77 -0.60 0.97; Sc 0.02 -1.53 2.28; Sc 2.48 -0.77 -1.17; Sc -2.62 1.14 0.09; Sc 1.81 2.27 1.29; Sc -2.09 -0.56 -2.64; O -1.62 -2.54 -1.64; O -0.92 -3.12 1.20; O 1.39 -2.52 -1.93; Sc -2.60 -2.35 0.23"}, "highest_top": {"distance_from_the_lowest_site_Å": 5.7, "film's_bonds_changed_since_then": {"broken": {"Sc–O": 9}, "made": {"Sc–O": 7}}, "neighbours_Å": "O 1.82, O 2.03, O 2.10, O 2.45, Sc 2.56", "guest's_Bader_charge_e": 0.96, "cell's_moment_μB": 2.0, "guest's_Hirshfeld_moment_μB": 1.38, "highest_filled_level": {"over_the_film's_valence_edge_eV": 1.25, "share_on_the_guest": 0.63}, "lowest_empty_level": {"over_the_film's_valence_edge_eV": 2.5, "share_on_the_guest": 0.53}, "film's_strain_energy_eV": 5.1, "atoms_within_3.6_Å_of_the_guest_xyz": "O -1.65 0.76 0.20; O 1.99 0.41 -0.09; O 0.73 -1.82 0.76; O -0.20 0.65 -2.35; Sc 1.07 2.08 1.04; Sc 2.33 -1.47 -0.65; Sc -2.70 -1.08 -0.21; O 0.87 -2.18 -1.98; O -1.96 -2.18 1.41; Sc -0.75 -1.31 -2.93; Sc -1.78 1.61 2.26; O -0.12 3.30 -0.05; Sc -0.26 -2.05 2.60; O -1.74 -2.51 -1.33; O -1.31 -0.15 3.08; Sc -0.07 -3.45 -0.58"}, "hops": [{"top_eV": 3.0, "top_is": "the highest point of a pull or a band, as no saddle converged", "neighbours_at_the_top_Å": "O 1.87, O 2.00, O 2.16, O 2.44, Sc 2.61, Sc 2.76", "next_site_eV": 1.52, "neighbours_there_Å": "O 1.90, O 2.04, O 2.10, O 2.15, Sc 2.71", "guest_moves_Å": 3.3, "film's_largest_move_Å": 1.0, "lesser_sites_passed": 2}, {"top_eV": 2.43, "top_is": "the highest point of a pull or a band, as no saddle converged", "neighbours_at_the_top_Å": "O 1.96, O 2.02, O 2.12, O 2.42, O 2.57, Sc 2.59", "next_site_eV": 1.66, "neighbours_there_Å": "O 2.00, O 2.01, O 2.08, O 2.12, O 2.47, Sc 2.55, Sc 2.63", "guest_moves_Å": 1.4, "film's_largest_move_Å": 1.3}, {"top_eV": 3.21, "neighbours_at_the_top_Å": "O 1.82, O 2.03, O 2.10, O 2.45, Sc 2.56", "next_site_eV": 0.84, "neighbours_there_Å": "O 1.94, O 2.00, O 2.01, O 2.04, Sc 2.65", "guest_moves_Å": 3.3, "film's_largest_move_Å": 0.8, "lesser_sites_passed": 2}, {"top_eV": 1.6, "neighbours_at_the_top_Å": "O 1.96, O 2.00, O 2.02, O 2.30, O 2.52, Sc 2.59", "next_site_eV": 0.71, "neighbours_there_Å": "O 1.97, O 1.97, O 1.99, O 2.07, Sc 2.58, Sc 2.65", "guest_moves_Å": 1.6, "film's_largest_move_Å": 0.7, "lesser_sites_passed": 1}, {"top_eV": 2.98, "neighbours_at_the_top_Å": "O 2.07, O 2.08, O 2.11, O 2.28, O 2.29, Sc 2.64, Sc 2.83", "next_site_eV": 0.97, "neighbours_there_Å": "O 1.98, O 2.01, O 2.01, O 2.04, Sc 2.50, Sc 2.58", "guest_moves_Å": 2.0, "film's_largest_move_Å": 0.6, "lesser_sites_passed": 2}, {"top_eV": 1.94, "neighbours_at_the_top_Å": "O 1.99, O 2.02, O 2.05, O 2.22, Sc 2.53, O 2.56, Sc 2.64", "next_site_eV": 1.23, "neighbours_there_Å": "O 2.01, O 2.03, O 2.06, O 2.17, O 2.35, Sc 2.65, Sc 2.66", "guest_moves_Å": 2.0, "film's_largest_move_Å": 0.5, "lesser_sites_passed": 1}], "film's_bonds_changed_at_the_end": {"broken": {"Sc–O": 6}, "made": {"Sc–O": 4}}, "lasting_change_in_the_film_eV": -1.09}}}, "doubts": ["Some of these results are doubtful; see the notes after them."], "notes_on_the_results": {"doubts": ["At the highest top in cell 1, the program questions the state or energy in PBEsol (unconfirmed_nonmagnetic_state).", "The search in cell 1 was still finding lower chains or sites near its end."]}, "run_times": ["further relaxations at one charge, in r²SCAN at the searches' cutoff, in our DFT code, 2 runs (106 atoms): 103 to 138 s each on one H100.", "a stretch of the search for hops, in r²SCAN at the searches' cutoff, in our DFT code, 4 runs (106 atoms): 472 to 1,378 s each on one H100.", "searches for saddles and their ends with a learned potential, and not DFT, 4 runs (106 atoms): 350 to 636 s each on one shared H100.", "saddles from proposed paths, in r²SCAN at the searches' cutoff, in our DFT code, 2 runs (106 atoms): 332 to 446 s each on one H100.", "bands that could complete a lower chain, in r²SCAN at the searches' cutoff, in our DFT code (106 atoms): 77 s on one H100.", "single points in r²SCAN, with the search for lower states, in our DFT code, 8 runs (105 to 106 atoms): 96 to 2,322 s each on 8 vCPUs (AMD EPYC 9755).", "single points in r²SCAN, then r²SCAN+rVV10, then PBEsol, with the search for lower states, in our DFT code, 4 runs (106 atoms): 203 to 1,205 s each on 8 vCPUs (AMD EPYC 9755).", "single points in HSE06, then DD-PBE0, with the search for lower states, in our DFT code, 4 runs (106 atoms): 33 to 113 s each on one H100.", "relaxations of the film with the guest taken out, in r²SCAN at the searches' cutoff, in our DFT code, 2 runs (105 atoms): 235 to 329 s each on 4 vCPUs (AMD EPYC 9755)."]}